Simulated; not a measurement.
{"formula": "Ti2NiPt", "space_group": "P4/mmm", "property": "magnetic ground state among collinear orders", "method": {"name": "r²SCAN", "program": "dft", "known_error": "On metals with no moment on V to Ni or in an f shell in our tests, it told rightly whether a magnet has a net moment or is an antiferromagnet in 4 of 7, gave moments to 7 of 18 that have no magnetic order, and made weak magnets' moments several times too large."}, "notes": ["The moments are spins alone, and a site's is that within a sphere whose radius is about 0.4 of its atom's shortest bond.", "The values with spin–orbit coupling rest on a further run, with no atom moved and the spins started along c. All the others leave it out.", "r²SCAN can give a metal moments that are too large, or that the real one lacks, and can choose the wrong order."], "caution": "Some of these results are doubtful; see the notes after them.", "values": {"magnetic_order": "antiferromagnetic", "kind_of_order_is_decided_in_this_method": true, "net_moment_μB_per_formula_unit": 0.0, "site_moments_μB": {"Ti": [0.53, -0.53]}, "with_spin_orbit": {"sizes_of_spin_moments_μB": {"Ti": 0.52}}, "without_it_on_the_same_k_points": {"sizes_of_spin_moments_μB": {"Ti": 0.52}}, "list_of_orders": [{"order": "the ground state's order (spins opposed in none of the Ti–Ti pairs at 2.75 Å, all at 3.78 Å and none at 3.89 Å)", "energy_meV_per_magnetic_atom": -6.1}, {"order": "parallel spins", "energy_meV_per_magnetic_atom": 0}, {"order": "spins opposed in 1/4 of the Ti–Ti pairs at 2.75 Å, all at 3.78 Å and half at 3.89 Å", "energy_meV_per_magnetic_atom": 8.4}, {"order": "spins opposed in half of the Ti–Ti pairs at 2.75 Å, none at 3.78 Å and half at 3.89 Å (0.4 μB on Ti)", "energy_meV_per_magnetic_atom": 15.1}]}, "structure": {"cell": {"a": 3.894, "c": 3.78}, "sites": [["Ti", "2e", 0, 0.5, 0.5], ["Ni", "1a", 0, 0, 0], ["Pt", "1c", 0.5, 0.5, 0]], "relaxed_in": "r²SCAN", "starting_structure": "a calculated one from the Alexandria database"}, "ground_state": {"method": "r²SCAN", "program": "dft", "energy_above_hull_meV_per_atom": 63}, "notes_on_the_results": {"notes": ["By their coarse meshes of k-points, the list's energies can be several meV off.", "Spins are parallel out to 2.75 Å, and opposed in all of the Ti–Ti pairs at 3.78 Å and in none at 3.89 Å. The spins form alternating (001) layers, 3.8 Å apart.", "This is the lowest state found from 11 collinear starts. The list's distances and energies, per Ti, are from rougher runs with fewer k-points, on the structure relaxed from parallel spins. With the full k-points, and relaxed only where that promised a gain, this state lies 6.7 meV per Ti below parallel spins. The list leaves out further states, from +16.8 up."]}}